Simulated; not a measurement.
{"formula": "Sc3Zr3FeTe2", "space_group": "P-62m", "property": "magnetic moments under pressure", "method": {"name": "r²SCAN, from cells of slightly less and more volume with the shape and atoms relaxed, at 0 K", "program": "dft", "known_error": "In our tests of r²SCAN on three strongly magnetic metals, the net moment's fall with pressure was within 12% of the measured one in two of them, but three times too small in YFe₂, and in 29 crystals whose d ln m/d ln V was 1 or more, another meta-GGA found no magnetic order in half, and typically differed by a factor of two in the rest."}, "notes": ["The values leave out spin–orbit coupling.", "The remaining notes are on the crystal's structure and ground state.", "A non-collinear magnetic order, of which none was calculated, may be lower.", "r²SCAN can give a metal moments that are too large, or that the real one lacks, and can choose the wrong order."], "caution": "Some of these results are doubtful; see the notes after them.", "values": {"log_moment_slope_with_log_volume": 2.87, "hydrostatic_bulk_modulus_GPa": 80.8}, "structure": {"cell": {"a": 7.791, "c": 3.731}, "sites": [["Sc", "3f", 0.396, 0, 0], ["Zr", "3g", 0.7629, 0, 0.5], ["Fe", "1a", 0, 0, 0], ["Te", "2d", "1/3", "2/3", 0.5]], "relaxed_in": "r²SCAN", "starting_structure": "a calculated one from the Open Quantum Materials Database"}, "ground_state": {"method": "r²SCAN", "program": "dft", "energy_above_hull_meV_per_atom": 35, "magnetic_order": "antiferromagnetic"}, "notes_on_the_results": {"notes": ["With 2% less and more volume (steps of 0.02 in ln V), and the shape and atoms relaxed, in the same magnetic order, the pressure changes by +1.71 and −1.53 GPa, which is a bulk modulus of 80.8 GPa. Each 1% of volume changes a by 0.20% and c by 0.60%.", "The integral of the spin density's size, which is 0.35 μB per atom, changes by −5.89% when squeezed and by +5.57% when stretched, so d ln m/d ln V is 2.87.", "Its elastic constants didn't settle whether the structure is mechanically stable, and these results are for it with its symmetry kept.", "The remaining notes are on the crystal's structure and ground state.", "In its magnetic order, a distortion shifts atoms by up to 0.04 Å, which is averaged out in the structure that is given."]}, "run_times": {"this_property": ["r²SCAN relaxation in a fixed cell, 7 runs (36 atoms, 196 k-points, spin-polarised): from 4.6 min (3 steps) to 7.0 min (4 steps) on 16 vCPUs (AMD EPYC), summing to 40 min."]}}